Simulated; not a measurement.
{"formula": "Ba2YSbO6", "space_group": "Fm-3m", "property": "spin–orbit splittings at the band edges", "method": {"name": "r²SCAN with spin–orbit coupling", "program": "dft", "known_error": "In our tests on 11 semiconductors with no atom heavier than tellurium, r²SCAN's split-off energies were typically 5% under the measured ones (in Carrier and Wei, arXiv:cond-mat/0403409), while its gaps are usually too narrow, and its spin splittings have had only one test against measurement (Sakano et al., arXiv:1205.3005)."}, "notes": ["The bands, and so the gap, were made self-consistent with spin–orbit coupling, with no atom moved.", "The crystal has an inversion, which with time reversal keeps every level twofold, so no band's spins are split.", "The remaining notes are on the crystal's structure and ground state.", "The gap in r²SCAN is typically 20 to 30% too narrow, by our tests."], "structure": {"cell": {"a": 8.434}, "sites": [["Ba", "8c", 0.25, 0.25, 0.25], ["Y", "4a", 0, 0, 0], ["Sb", "4b", 0.5, 0.5, 0.5], ["O", "24e", 0.2639, 0, 0]], "relaxed_in": "r²SCAN", "starting_structure": "a guess, made by putting other elements into a known structure and scaling its cell"}, "values": {"r²SCAN_gap_without_the_coupling_eV": 4.76, "r²SCAN_gap_with_the_coupling_eV": 4.76, "valence_top_at": "Γ", "conduction_bottom_at": "Γ", "valence_spin_splitting_meV": 0, "valence_spin_splitting_coefficient_α_eV_Å": 0, "conduction_spin_splitting_meV": 0, "conduction_spin_splitting_coefficient_α_eV_Å": 0}, "ground_state": {"method": "r²SCAN", "program": "dft", "energy_above_hull_meV_per_atom": 0, "magnetic_order": "none"}, "notes_on_the_results": {"notes": ["Without the coupling, the valence edge at Γ has three levels within 1.0 meV. With it, the second pair of levels there lies under 1 meV lower than the first, and the third 18 meV lower. The closest fit to one threefold level has a split-off energy of 18 meV. That doesn't count as a value, since unrelated levels can fit so small an energy by chance.", "Without the coupling, the conduction edge isn't a threefold level that lies clear of the other bands, so it gets no split-off energy.", "The remaining notes are on the crystal's structure and ground state.", "The crystal's relaxation began in space group R-3 with 10 atoms in the primitive cell, and ended within 0.03 Å of the higher symmetry of space group Fm-3m."]}, "run_times": {"this_property": ["r²SCAN+SOC single point with band energies (10 atoms, 4×4×4 k-mesh, with a search for the band edges over many further k-points): 7 s on 16 vCPUs (AMD EPYC)."]}}